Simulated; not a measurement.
{"formula": "CdMoSbO6", "space_group": "P4_2nm", "property": "altermagnetism and spin splitting", "method": {"name": "r²SCAN+U (U = 2.7 eV on Mo)", "program": "dft", "known_error": "Its classing of a given order agreed with a second analysis for all 137 antiferromagnets in our tests, and r²SCAN overstated the largest splitting by 40% in the one metal that we set against photoemission (Yang et al., arXiv:2405.12575)."}, "notes": ["The remaining notes are on the crystal's structure and ground state.", "The gap in r²SCAN+U may be too narrow, but a U on Mo or W can also open a gap in a crystal that is really a metal.", "r²SCAN+U can choose the wrong magnetic order, or give one to a crystal that really has none.", "A U can give moments to a compound with one d electron that really has none, as it does the metal SrVO₃, and VO₂, whose ions really pair."], "structure": {"cell": {"a": 4.758, "c": 9.66}, "sites": [["Cd", "2a", 0, 0, 0], ["Mo", "2a", 0, 0, 0.3352], ["Sb", "2a", 0, 0, 0.6649], ["O", "4c", 0.1784, 0.1784, 0.4963], ["O", "4c", 0.2119, 0.2119, 0.1802], ["O", "4c", 0.2182, 0.2182, 0.8115]], "relaxed_in": "r²SCAN+U (U = 2.7 eV on Mo)", "starting_structure": "a calculated one from the Alexandria database"}, "values": {"is_altermagnet": true, "largest_spin_moment_within_a_sphere_μB": 0.54, "wave_type": "d", "mean_splitting_in_the_top_1_eV_of_filled_states_eV": 0.053, "mean_splitting_in_the_bottom_1_eV_of_empty_states_eV": 0.078, "largest_splitting_in_those_filled_states_eV": 0.329, "is_clearly_below_other_sorts_of_order": true, "best_other_order_less_best_altermagnet_meV_per_magnetic_atom": 0.8}, "ground_state": {"method": "r²SCAN+U", "program": "dft", "energy_above_hull_meV_per_atom": 68, "magnetic_order": "antiferromagnetic"}, "notes_on_the_results": {"notes": ["In the calculated order, spins are parallel out to 4.76 Å, and opposed in all of the Mo–Mo pairs at 5.89 Å and in none at 6.73 Å. The real crystal's pattern can be another.", "It is an altermagnet, of d-wave type. No translation or inversion takes one spin's atoms to the other's, but a fourfold screw rotation does. So the two spins' bands are split, with a sign that changes across two surfaces through Γ. Of the orders that were searched, the best that isn't an altermagnet lies 0.8 meV per Mo higher. That compares the best order of each sort on the structure and k-points of the search's rougher runs, and so leaves out what each gains by relaxing. An order that alternates from cell to cell is no altermagnet. For each of the 5 distinct ways to double the cell, the one that is most like this order was also run, with no atom moved from this order's own relaxed structure. The lowest of those, which alternates across the (001) planes, lies 0.8 meV per Mo higher. The energy that is given for the best other order counts the lowest of the doubled cells too.", "The splittings leave out spin–orbit coupling, and are between each band and the same band of the other spin at its k-point. A mean splitting is over a mesh of 1,009 k-points that is skewed to keep off the planes where symmetry allows no splitting. The largest splitting found in the top 1 eV of the filled states is 0.33 eV, between −0.34 and −0.01 eV from the valence top, at a point near k = (0.24, 0.23, 0.03). Bands are paired in order of energy, which understates a splitting where they cross. Here k is in the reciprocal axes of the conventional cell."]}, "run_times": {"this_property": ["r²SCAN+U single point with band energies (18 atoms, 192 k-points, bands at 504 k-points, spin-polarised): 2.5 min on 16 vCPUs (Intel Xeon).", "r²SCAN+U single point, 6 runs (spin-polarised): from 24 s (18 atoms, 128 k-points) to 62 s (36 atoms, 64 k-points) on 16 vCPUs, summing to 4.0 min.", "Together these used 1.8 vCPU-hours."]}}